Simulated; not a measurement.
{"formula": "La4Zn3O9", "space_group": "Pnma", "property": "electric field gradients and quadrupole couplings", "method": {"name": "r²SCAN", "program": "dft", "known_error": "In our tests on 74 crystals, 83 quadrupole couplings of various elements lay typically 10% from the measured ones, and within 25% four times in five, though small ones can be far off."}, "notes": ["The gradients are for atoms at rest. Vzz is the tensor's principal value of largest size. A coupling is the size of eQVzz/h, for the isotope's tabulated quadrupole moment Q (Stone, IAEA, INDC(NDS)-0833, 2021). A site's number counts its element's sites in the structure's order.", "The remaining notes are on the crystal's structure and ground state.", "The gap of an oxide of Zn, Cd, In or tetravalent Sn in r²SCAN is often half the real one."], "caution": "Some of these results are doubtful; see the notes after them.", "values": {"sites": {"La1": {"Vzz_1e21_V_per_m2": 11.4, "asymmetry": 0.81, "Vzz_axis": "at 58° to its shortest bond (to O)", "isotope": "139La", "quadrupole_coupling_size_MHz": 57.0, "highest_NQR_line_MHz": 11.4}, "La2": {"Vzz_1e21_V_per_m2": -17.1, "asymmetry": 0.38, "Vzz_axis": "at 41° to its shortest bond (to O)", "isotope": "139La", "quadrupole_coupling_size_MHz": 85.1, "highest_NQR_line_MHz": 18.0}, "Zn1": {"Vzz_1e21_V_per_m2": -5.22, "asymmetry": 0.41, "isotope": "67Zn", "quadrupole_coupling_size_MHz": 15.4, "highest_NQR_line_MHz": 4.48}, "Zn2": {"Vzz_1e21_V_per_m2": 9.93, "asymmetry": 0.17, "isotope": "67Zn", "quadrupole_coupling_size_MHz": 29.3, "highest_NQR_line_MHz": 8.74}, "O1": {"Vzz_1e21_V_per_m2": 4.46, "asymmetry": 0.93, "isotope": "17O", "quadrupole_coupling_size_MHz": 2.76, "highest_NQR_line_MHz": 0.739}, "O2": {"Vzz_1e21_V_per_m2": 3.03, "asymmetry": 0.42, "isotope": "17O", "quadrupole_coupling_size_MHz": 1.87, "highest_NQR_line_MHz": 0.544}, "O3": {"Vzz_1e21_V_per_m2": 3.22, "asymmetry": 0.41, "isotope": "17O", "quadrupole_coupling_size_MHz": 1.99, "highest_NQR_line_MHz": 0.58}, "O4": {"Vzz_1e21_V_per_m2": 4.51, "asymmetry": 0.46, "isotope": "17O", "quadrupole_coupling_size_MHz": 2.79, "highest_NQR_line_MHz": 0.807}, "O5": {"Vzz_1e21_V_per_m2": 1.55, "asymmetry": 0.68, "isotope": "17O", "quadrupole_coupling_size_MHz": 0.96, "highest_NQR_line_MHz": 0.268}}}, "structure": {"cell": {"a": 5.508, "b": 28.379, "c": 5.695}, "sites": [["La", "8d", 0.2329, 0.1729, 0.0165], ["La", "8d", 0.2552, 0.0497, 0.9864], ["Zn", "4c", 0.2088, 0.25, 0.5556], ["Zn", "8d", 0.2476, 0.1101, 0.501], ["O", "4c", 0.3462, 0.25, 0.884], ["O", "8d", 0.0165, 0.6192, 0.2655], ["O", "8d", -0.0059, 0.6026, 0.7594], ["O", "8d", 0.2119, 0.6898, 0.9209], ["O", "8d", 0.2586, 0.5303, 0.0702]], "relaxed_in": "r²SCAN", "starting_structure": "a calculated one from the Materials Project"}, "ground_state": {"method": "r²SCAN", "program": "dft", "energy_above_hull_meV_per_atom": 55, "magnetic_order": "none"}, "notes_on_the_results": {"notes": ["Where the asymmetry is near 1, Vzz's sign and axis say little."]}, "run_times": {"this_property": ["r²SCAN single point with electric field gradients (64 atoms, 48 k-points): 46 s on 16 vCPUs (AMD EPYC)."]}}